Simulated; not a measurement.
{"formula": "Pr5Si2O8(SeO3)3F", "space_group": "P-1", "property": "point defect", "of": {"defect": "N on O's site", "site": ["O", "2i", 0.3626, 0.6732, 0.0881]}, "method": {"name": "r²SCAN supercell at one k-point, searched from several starting structures in PBEsol, corrected for its size, and set against HSE06's band edges", "program": "VASP 6.6.1, with our DFT code for the band edges and the permittivity, and pydefect 0.10.1 for the correction", "known_error": "Twenty-four acceptors' levels were 0.26 eV from measured ones on average, and mostly too deep; formation energies were 0.5 eV off for Schottky and Frenkel pairs, nearly all in halides, and a like calculation of neutral oxygen vacancies was 0.8 eV off."}, "notes": ["Aligned by the mean electrostatic potential, HSE06's valence-band top lies 0.70 eV below r²SCAN's, and its conduction-band bottom 0.37 eV above r²SCAN's, whose gap is 4.52 eV with the supercell's settings. The 4f electrons of Pr are held in the core, so any band edge, level or trapping that they would bring is left out. Unless it is said below, a deep level stays put while those edges move, so its depth changes by that edge's shift.", "The competing phases have Pr only as trivalent, so a real phase with another valence could raise the defect's least cost.", "F₂, N₂ and O₂ are taken as no richer than at 1000 K and 1 bar, and all else is at 0 K.", "The remaining notes are on the crystal's structure and ground state.", "Pr is calculated as trivalent, with its 4f electrons held in the core, so their moment and levels are left out. Its PAW file is pslibrary's, regenerated with an added f projector that was set by agreement with VASP.", "Pr's filled 4f level can really lie above the anions' bands, and narrow the gap greatly.", "The gap in r²SCAN is usually too narrow, unless a real 4f level lies inside it."], "caution": "Some of these results are doubtful; see the notes after them.", "structure": {"cell": {"a": 7.059, "b": 9.865, "c": 12.927, "alpha": 70.55, "beta": 76.87, "gamma": 69.47}, "sites": [["Pr", "2i", 0.0951, 0.1365, 0.3961], ["Pr", "2i", 0.298, 0.9738, 0.7365], ["Pr", "2i", 0.2983, 0.4185, 0.6228], ["Pr", "2i", 0.3107, 0.9197, 0.1441], ["Pr", "2i", 0.3524, 0.4701, 0.2605], ["Si", "2i", 0.1183, 0.7229, 0.3832], ["Si", "2i", 0.4779, 0.7941, 0.5287], ["Se", "2i", 0.0836, 0.6273, 0.8386], ["Se", "2i", 0.0869, 0.226, 0.8924], ["Se", "2i", 0.464, 0.2932, 0.0264], ["O", "2i", 0.0214, 0.9053, 0.3448], ["O", "2i", 0.0227, 0.0852, 0.8733], ["O", "2i", 0.0296, 0.6277, 0.3326], ["O", "2i", 0.0896, 0.6615, 0.5178], ["O", "2i", 0.0944, 0.8019, 0.7617], ["O", "2i", 0.0961, 0.3772, 0.2289], ["O", "2i", 0.143, 0.1614, 0.0221], ["O", "2i", 0.2456, 0.905, 0.526], ["O", "2i", 0.293, 0.5151, 0.78], ["O", "2i", 0.3224, 0.1947, 0.8112], ["O", "2i", 0.3542, 0.6904, 0.3185], ["O", "2i", 0.3626, 0.6732, 0.0881], ["O", "2i", 0.3778, 0.1703, 0.587], ["O", "2i", 0.4284, 0.1968, 0.3692], ["O", "2i", 0.4388, 0.692, 0.8711], ["O", "2i", 0.4537, 0.8987, 0.9499], ["O", "2i", 0.4916, 0.3879, 0.4418], ["F", "2i", 0.3468, 0.0482, 0.2565]], "relaxed_in": "r²SCAN", "starting_structure": "a calculated one from the Materials Project"}, "values": {"host_band_gap_eV": 5.58, "stable_charges": [1, 0, -1], "transition_levels": [{"charges": "+1/0", "above_valence_band_eV": 1.68, "below_conduction_band_eV": 3.9}, {"charges": "0/-1", "above_valence_band_eV": 1.99, "below_conduction_band_eV": 3.59}], "formation_energy_with_fermi_level_at_valence_band_top_eV": {"+1": 2.24, "0": 3.93, "-1": 5.92}, "formation_energy_with_fermi_level_in_mid_gap_eV": 3.13, "growth_for_these_energies": {"favours_the_defect": "most", "chemical_potentials_from_elements_at_0_K_eV": {"N": -1.03, "O": -1.63}, "in_equilibrium_with": ["N₂ gas at 1000 K and 1 bar", "elemental Se", "solid Pr₂SiO₅ (structure by analogy)", "solid PrOF from the Materials Project"]}, "unpaired_electrons": {"+1": 0, "0": 1, "-1": 0}, "capture_of_a_carrier": {"charge_before": 0, "captures": "electron", "zero_phonon_line_eV": 3.59, "relaxation_energy_eV": 0.93, "mean_phonon_energy_meV": 51, "huang_rhys_factor": 18.3, "classical_barrier_to_nonradiative_capture_eV": 1.89, "emission_peak_if_radiative_eV": 2.66, "emission_width_at_300_K_eV": 0.59}}, "ground_state": {"method": "r²SCAN", "program": "our DFT code", "energy_above_hull_meV_per_atom": 0, "magnetic_order_without_4f_moments": "none"}, "notes_on_the_results": {"notes": ["Charges from +1 to −1 were calculated, in a supercell of 112 atoms whose images lie 9.9 Å apart. There, at one mean-value k-point, away from Γ, VASP relaxed twelve defect structures with PBEsol, and then, with r²SCAN, the best at each charge that the defect held. A relaxation stops, often at its first step in the second functional, once it is predicted to gain under 4 meV more in the first or 8 meV in the second, and that gain is counted. One that runs out of steps may have up to 50 meV left. The size correction (after Kumagai and Oba) uses a static permittivity of 10.9 to 17.3 by axis. Of three sites it is on the one that is lowest at a charge of −1, by 0.07 and 1.14 eV in PBEsol. Its other charges were started only there, and on another site its levels may differ. Of the 17 sites that O has, only three were calculated.", "At a charge of −1, it has 1 Se at 1.70 Å and 2 Pr at 2.39 to 2.56 Å, where O had 1 Se at 1.71 Å and 2 Pr at 2.46 to 2.65 Å. At a charge of 0, with one unpaired electron and 77% of the atoms' spin on one N, it has 1 Se at 1.75 Å and 1 Pr at 2.50 Å, where O had 1 Se at 1.71 Å and 1 Pr at 2.46 Å. At a charge of +1, it has 2 Se at 1.79 to 1.85 Å and 1 Pr at 2.58 Å, where O had 1 Se at 1.71 Å and 1 Pr at 2.46 Å, and lies 1.2 Å off the site, and one O atom has moved 1.0 Å towards the defect's site.", "At a charge of 0 the defect can capture an electron from the conduction-band bottom, which frees 3.59 eV. The atoms then move, by 4.1 amu^½ Å in mass-weighted distance, and give 0.93 eV to phonons, so the emission peaks at 2.66 eV. Of that relaxation, 0.32 eV is the correction for the cell's size, mostly for the ions' polarisation beyond it. The motion and its forces are only those within the cell. By the forces that set off that motion, the phonons' mean energy is 51 meV, and so the Huang–Rhys factor is 18. That makes the band 0.51 eV wide at half its height in the cold, and 0.59 eV at 300 K. The two states' parabolas cross 1.9 eV up, which is the classical barrier to capture without light. Any error in HSE06's gap passes into these energies. Stiff modes rule the phonons' mean energy, so the Huang–Rhys factor is a lower bound. The electron is taken from its band's edge, though by this method it first traps itself in this crystal, by 1.42 eV, which would lower the zero-phonon line by as much. In our tests in GaN, this method's emission peaks were 0.15 to 0.9 eV too low.", "At a charge of +1 at least one starting structure didn't settle, or rearranged the whole cell, and is left out. A real Pr ion may take a hole itself, and turn tetravalent, so a state or level that has holes on other atoms may not be real.", "Only the nearest neighbours are listed, so longer bonds may be left out. HSE06 often makes so wide a gap too narrow, by a few tenths of an eV or, in the widest, by over 2 eV, so levels may lie further from one edge or both than is given, and one just inside the true gap may be missed. The edges' error also passes into the formation energies of charged states, and of those with a shallow or localised carrier."]}, "run_times": {"this_property": ["Our DFT code, r²SCAN single point (56 atoms, 18 k-points): 17 s on 16 vCPUs (AMD EPYC).", "Our DFT code, HSE06 single point with band energies (56 atoms, 8 k-points, bands at 5 k-points): 8.6 min on 32 vCPUs (AMD EPYC).", "Our DFT code, r²SCAN single point with band energies (56 atoms, 24 k-points, bands at 4 k-points): 16 s on 16 vCPUs (AMD EPYC).", "Our DFT code, r²SCAN DFPT Γ-point phonons, permittivity and Born charges with their ground state (56 atoms, 18 k-points, 32-point k-mesh for the field's response in a reduced basis): 3.9 h on 16 vCPUs (AMD EPYC).", "pydefect, finite-size charge corrections, 13 runs: 2 to 3 s each on 4 vCPUs (AMD EPYC), summing to 34 s.", "Its runs, timed or not, include those on the perfect crystal, and any on an element, but not those behind its hull of competing phases."]}}